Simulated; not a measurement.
{"formula": "C24H40N2Si2", "space_group": "P-1", "property": "orbital make-up of the electronic states", "method": {"name": "r²SCAN+rVV10, with Löwdin's projections of the states", "program": "our DFT code", "known_error": "In our tests on 61 crystals, our DFT code and VASP agreed within 0.05 eV on a centre and 1 point on a share nine times in ten, but another choice of orbitals often changes a share by 10 to 60% of itself, and typically moves a centre by 0.1 eV, or by 0.3 for an early metal's d and 0.7 for a metal's p."}, "notes": ["Our DFT code projects the states on free atoms' orbitals, made orthogonal by Löwdin's method, and our own script averages over energy, so counts and shares are approximate.", "A shell's centre is the mean energy of the middle 80% of its filled states, over all its element's atoms, and its marks are the means around their 10% and 90% points. Its count includes its share of the bonds, so a formally empty shell has one too.", "Energies are from the valence-band top, and states are counted down to −12 eV. A shell may have gaps between its marks, so its centre is a mean and needn't be a level. Weight in a distant band can pull a mark far out, and the centre too.", "The shares of the highest filled and the lowest empty state are means over any states that are degenerate with them. Those within 0.3 eV can differ, since a flatter band nearby can outweigh that state.", "The rest of the states lies in shells that aren't named, such as most elements' outer s, or in no orbital, as between the atoms.", "The remaining notes are on the crystal's structure and ground state.", "In a crystal of molecules, the gap in r²SCAN+rVV10 was typically 35 to 45% narrower than by G₀W₀ in our tests."], "caution": "Some of these results are doubtful; see the notes after them.", "values": {"filled_shells": {"N 2p": {"electrons_per_atom": 3.6, "centre_eV": -2.88, "lower_mark_eV": -8.7, "upper_mark_eV": -0.1}, "H 1s": {"electrons_per_atom": 0.7, "centre_eV": -4.94, "lower_mark_eV": -10.9, "upper_mark_eV": -2.3}, "Si 3p": {"electrons_per_atom": 1.7, "centre_eV": -2.74, "lower_mark_eV": -8.8, "upper_mark_eV": -0.5}, "C 2p": {"electrons_per_atom": 3.1, "centre_eV": -4.05, "lower_mark_eV": -7.7, "upper_mark_eV": -1.1}}, "shares_within_0.3_eV_of_the_valence_band_top_percent": {"C 2p": 59, "N 2p": 29, "H 1s": 3, "Si 3p": 2, "the rest": 7}, "shares_within_0.3_eV_of_the_conduction_band_bottom_percent": {"C 2p": 75, "N 2p": 18, "H 1s": 1, "Si 3p": 1, "the rest": 5}, "shares_of_the_highest_filled_state_percent": {"C 2p": 87, "N 2p": 11, "H 1s": 1, "Si 3p": 1, "the rest": 1}, "shares_of_the_lowest_empty_state_percent": {"C 2p": 73, "N 2p": 19, "H 1s": 2, "the rest": 5}}, "structure": {"cell": {"a": 6.939, "b": 7.547, "c": 12.827, "alpha": 96.33, "beta": 88.56, "gamma": 114.3}, "sites": [["N", "2i", 0.225, 0.442, 0.4758], ["H", "2i", 0.0275, 0.1586, 0.8751], ["H", "2i", 0.0514, 0.476, 0.8417], ["H", "2i", 0.0603, 0.4792, 0.2694], ["H", "2i", 0.0902, 0.6812, 0.5641], ["H", "2i", 0.0513, 0.3449, 0.1468], ["H", "2i", 0.0978, 1.0054, 0.6358], ["H", "2i", 0.0841, 0.7743, 0.3571], ["H", "2i", 0.1204, 0.0904, 0.1689], ["H", "2i", 0.1874, 0.9855, 0.0517], ["H", "2i", 0.1969, 0.6538, 0.0006], ["H", "2i", 0.3528, 0.8616, 0.3948], ["H", "2i", 0.2937, 0.9422, 0.7545], ["H", "2i", 0.3042, 0.4804, 0.0093], ["H", "2i", 0.3542, 0.9181, 0.8833], ["H", "2i", 0.3748, 0.3026, 0.8101], ["H", "2i", 0.3944, 0.7698, 0.7768], ["H", "2i", 0.456, 0.6072, 0.2955], ["H", "2i", 0.4348, 0.772, 0.5581], ["H", "2i", 0.4478, 0.4484, 0.1822], ["H", "2i", 0.4733, 0.7316, 0.0163], ["Si", "2i", 0.3171, 0.8953, 0.2084], ["C", "2i", 0.049, 0.1127, 0.3943], ["C", "2i", 0.0523, 0.2921, 0.4347], ["C", "2i", 0.0767, 0.4902, 0.1852], ["C", "2i", 0.1322, 0.9582, 0.1314], ["C", "2i", 0.2347, 0.083, 0.3958], ["C", "2i", 0.2395, 0.8945, 0.3516], ["C", "2i", 0.2952, 0.6412, 0.1591], ["C", "2i", 0.319, 0.6273, 0.0398], ["C", "2i", 0.4047, 0.4158, 0.4773], ["C", "2i", 0.4154, 0.2401, 0.4383], ["C", "2i", 0.4064, 0.9172, 0.8022], ["C", "2i", 0.4661, 0.5974, 0.2099]], "relaxed_in": "r²SCAN+rVV10", "starting_structure": "a measured one from the Crystallography Open Database"}, "ground_state": {"method": "r²SCAN+rVV10", "program": "our DFT code", "energy_above_hull_meV_per_atom": 132, "magnetic_order": "none"}, "notes_on_the_results": {"notes": ["What a shell has below the lowest energy that is counted, as in the 2s bands of N, O and F, is left out, so its count can be short. That limit may run through a band here, so the marks and centres of H 1s may depend on it.", "The remaining notes are on the crystal's structure and ground state.", "Its volume ends 5% smaller than in the measured structure from which it began. The calculation leaves out thermal and zero-point expansion."]}, "run_times": {"this_property": ["Our DFT code, r²SCAN+rVV10 single point with density of states (68 atoms, 48 k-points, 360-point k-mesh for the density of states): 2.0 min on 16 vCPUs (AMD EPYC)."]}}